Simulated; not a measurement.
{"formula": "NaPb2IO6", "space_group": "P2_1/c", "property": "lattice thermal conductivity", "of": {"temperature_K": 600}, "method": {"name": "the phonons' Boltzmann equation with three-phonon, four-phonon and isotope scattering, and wave-like tunnelling between branches, on forces from r²SCAN", "program": "The DFT code, phono3py 4.13 and FourPhonon 1.3, with our own scripts for the force constants", "known_error": "In our tests near 300 K, some in PBEsol, crystals that were too anharmonic for this method or had imaginary modes came out at 0.3 to 4 times the measured value."}, "notes": ["The crystal is taken as perfectly ordered, and any mixing of its elements on one kind of site, as in a solid solution, would usually lower the conductivity, and greatly if their masses differ widely.", "Wavevectors q are in the reciprocal axes of the conventional cell.", "The vibrations are calculated without spin–orbit coupling, which can shift them with such heavy atoms.", "The remaining notes are on the crystal's structure and ground state.", "The gap in r²SCAN is typically 20 to 30% too narrow, by our tests.", "With spin–orbit coupling a gap in r²SCAN is usually too narrow, so it needn't be nearer the real one than the gap without."], "caution": "Some of these results are doubtful; see the notes after them.", "values": {"conductivity_W_per_m_K": null}, "structure": {"cell": {"a": 6.023, "b": 5.687, "c": 10.15, "beta": 125.73}, "sites": [["Na", "2a", 0, 0, 0], ["Pb", "4e", 0.2652, 0.0142, 0.7589], ["I", "2d", 0.5, 0, 0.5], ["O", "4e", 0.2077, 0.0363, 0.2796], ["O", "4e", 0.3233, 0.2057, 0.5577], ["O", "4e", 0.3306, 0.7373, 0.5204]], "relaxed_in": "r²SCAN", "starting_structure": "a calculated one from the Materials Project"}, "ground_state": {"method": "r²SCAN", "program": "dft", "energy_above_hull_meV_per_atom": 0, "magnetic_order": "none"}, "notes_on_the_results": {"notes": ["The conductivity isn't settled, since at 600 K the calculated widths of its phonons are on average 22.0% of their frequencies, counting none as over 100%, and we trust this perturbation theory only up to 8%. Without four-phonon scattering, whose calculated rates are unsure once they are so high, the mean width would be 13.6%. The fitted force constants give no imaginary phonon.", "The solution itself came to 0.65 W/(m K), as a mean over directions. That and the figures below may be far off, and count as no values. In our tests, crystals that were too anharmonic mostly came out at 0.4 to 0.9 times their measured conductivities, but CuI at 4 times. The force constants were fitted to the forces in 70 randomly displaced supercells, with Born charges found by perturbation theory with r²SCAN.", "By direction, the solution came to 0.60 W/(m K) along a, 0.72 along b and 0.66 along c, and its principal values are 0.58, 0.66 and 0.72. The lowest lies 3° from the normal to b and c.", "The heat capacity is 2.76 MJ/(m³ K). In displacements as large as classical thermal motion's, the cubic forces are 19% of the harmonic ones. The strongest bonds set that figure, which says little of a loosely held atom. Over all the modes, most of which carry little heat, the phonons' widths are on average 22.0% of their frequencies, and would be 13.6% without four-phonon scattering. Four-phonon collisions make 34% of the scattering of those that carry the heat.", "Half of the heat is carried by phonons below 44 cm⁻¹, and nine tenths below 456, in a spectrum that reaches 705 and whose widest gap runs from 485 to 587. Half is carried by free paths of over 0.46 nm, in modes that hold 2.3% of the heat capacity. Half is carried by phonons that are faster than 1.5 km/s, and half by those that live longer than 0.49 ps. These medians follow whichever modes still carry the heat, so more scattering can raise them.", "By frequency, in steps of 100 cm⁻¹ from zero, the shares of the heat are 64, 9, 3, 5, 11, 0 and 7%. By branch, counted from the lowest at each wavevector, the first 6 carry 16, 24, 10, 2, 1 and 1%, and the other 54 together 45%.", "These are the 8 modes with the largest shares of the heat on this mesh of 315 wavevectors, each with its number of equivalent wavevectors, its frequency, speed and lifetime, and their joint share: branch 2 at q = (0, 1/9, 1/5), ×4, 21 cm⁻¹, 1.9 km/s, 4.3 ps, 3.0%; branch 2 at q = (1/7, 0, −1/5), ×2, 16 cm⁻¹, 1.9 km/s, 5.6 ps, 2.5%; branch 2 at q = (1/7, 1/9, 0), ×4, 22 cm⁻¹, 1.8 km/s, 3.3 ps, 2.1%; branch 2 at q = (0, 1/9, 0), ×2, 13 cm⁻¹, 2.0 km/s, 5.2 ps, 1.9%; branch 2 at q = (0, 0, 1/5), ×2, 16 cm⁻¹, 1.9 km/s, 4.2 ps, 1.9%; branch 1 at q = (0, 1/9, 0), ×2, 11 cm⁻¹, 1.8 km/s, 5.5 ps, 1.8%; branch 2 at q = (1/7, 0, 0), ×2, 18 cm⁻¹, 1.7 km/s, 4.6 ps, 1.7%; branch 3 at q = (0, 1/9, 0), ×2, 24 cm⁻¹, 3.2 km/s, 1.8 ps, 1.7%. The modes nearest Γ also stand for the longer waves that the mesh misses, so their shares, and those of the lowest frequencies, depend on the mesh. The four-phonon rates are sampled at random, so the lifetime and share of a mode that is scattered mostly that way can be far off.", "It would be 14% higher without four-phonon scattering, the same with one isotope of each element, and the same by relaxation times, which treat every collision as resisting the flow. Tunnelling between modes gives 78% of it, or 0.50 W/(m K), which is left out of the shares of the heat above. Our own correction for the longest sound waves, which phono3py's mesh samples poorly, gives 3% of the conductivity. In grains of 100 nm, whose walls scatter every phonon, it is 0.65 W/(m K), or 100% as much. That includes 0.50 W/(m K) of tunnelling, which was calculated again with the walls' scattering added to the modes' widths. Of the heat in those grains, tunnelling aside, half is carried below 46 cm⁻¹ and nine tenths below 459, and the lowest three branches carry 48%. With tunnelling, the conductivity within such a grain is 0.60 W/(m K) along a, 0.72 along b and 0.65 along c. Tunnelling isn't calculated again for the mean values without four-phonon scattering and with one isotope of each element, but is held at 0.50 W/(m K).", "By the fitted force constants, the lowest optical mode at Γ is 45 cm⁻¹, moving the atoms mostly along b, with 97% of its kinetic energy on Pb; and the lowest mode of the waves that double the cell, at q = (0, 0, 1/2), is 32 cm⁻¹, with 73% of its kinetic energy on Pb and 15% on O. Under 40 cm⁻¹ the fit can be off by tens of cm⁻¹, and can hide a weak instability. A mode can be low because its atoms are heavy, so these shares needn't show which atom is held most loosely.", "At 600 K its phonons are strongly damped. Heat then also shifts their frequencies, which is left out, and can change the value by a third or more.", "A separate calculation of its harmonic spectrum, by frozen waves, found no imaginary mode at its own wavevectors."]}, "run_times": {"this_property": ["Drawing of randomly displaced supercells: 2 s on 4 vCPUs (AMD EPYC).", "r²SCAN single point, 68 runs: from 8 s (60 atoms, 6 k-points) to 33 s (100 atoms, 6 k-points) on 16 vCPUs (AMD EPYC), summing to 17 min.", "r²SCAN single point, 6 runs (60 atoms, 4 k-points): 18 to 21 s each on 4 vCPUs (AMD EPYC), summing to 1.9 min.", "r²SCAN DFPT permittivity and Born charges with their ground state (20 atoms, 36 k-points, further k-points of its own for the field's response): 20 s on 16 vCPUs (AMD EPYC).", "phono3py and FourPhonon, phonon Boltzmann transport with three-phonon scattering and randomly sampled four-phonon processes, after a fit of force constants to given forces (20 atoms, 315 three-phonon q-points): 3.9 min on 16 vCPUs (AMD EPYC).", "Together these used 5.8 vCPU-hours."]}}